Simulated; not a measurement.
{"material": "amorphous SiO₂/largely crystalline HfO₂ with an oxide layer of 75% Zr and 25% Gd", "family": "dipole layers between amorphous silica and largely crystalline hafnia", "design": {"dopant": "Gd", "codopant": "Zr", "share": 75}, "added_cations_1e14_per_cm2": {"Gd": 1.81, "Zr": 5.44}, "method": "Learned potentials made this structure. NEP89 quenched the two films, and PET-MAD relaxed them, and then, with every mass set to 25 u, melted the middle of the stack at 5000 K, held it at 3200 K for 4.5 ps, cooled it to 1400 K in 9 ps and then to 100 K, and relaxed it. r²SCAN in VASP at 420 eV (PAW, Γ point, dipole correction) then relaxed it for up to 12 steps, towards 0.12 eV/Å. Atoms tagged 0 stayed where the potentials put them, and those tagged 2 moved as one body. A threshold shift is the vacuum step of a blank, which is the same stack with a layer of HfO₂, less this stack's. The learned potential is poor for open 4f shells, so it melted Y in place of Gd, and only the DFT relaxation tells the two apart. There Gd is trivalent, with its 4f electrons held in the core, so their levels are left out of the gap. Our DFT code has no PAW file of Eu, Gd or Yb with 4f in the core, so VASP calculated these cells. The undoped ones are our DFT code's.", "check_against_measurements": "This method missed its check: for six elements, differences between mean shifts were 0.32 V off, where 0.25 was allowed and predicting no change gives 0.44. That supports a large change's direction, and not its size. The other quantities are unchecked. Measured with Gd alone, in other stacks: about −0.35 V from a cap of unknown dose, though +0.11 V without the gate's silicon overlayer (Caraveo-Frescas et al., Applied Physics Letters, 2012). No measured shift was compared for Zr.", "limits": "There is no silicon channel, gate metal or fixed charge, and the layer was put at the interface by hand. The potentials have no explicit long-range electrostatics. PET-MAD's energies favour large dipoles more than r²SCAN's do, so it probably exaggerates differences between layers. The slab's free faces can set its gap. The melt's height is fixed by an assumed volume for each oxide, which the added thickness mostly repeats.", "note": "This is one small glass. Its step scatters from glass to glass by 0.6 to 1.2 V, depending on the layer, so only the mean of many is a prediction. A state's shares are of its weight inside VASP's PAW spheres, and another division would give other shares.", "zero_of_the_shifts": "The blank only adds HfO₂ to HfO₂, which should shift nothing, yet its vacuum step lies 0.26 ± 0.05 V from that of the stack with no layer, for an unknown cause. So the zero of these shifts is unsure by about that much, and those from the blank were mostly more negative than the measured ones. This layer's mean shift is negative from the blank and positive from the stack with no layer, so the calculation doesn't show which way it moves a threshold.", "threshold_shift_of_all_cells_V": {"mean": -0.094, "standard_error": 0.072, "cells": 128, "mean_from_the_stack_with_no_layer": 0.171}, "r2SCAN": {"vacuum_step_hafnia_less_silica_eV": -2.113, "slab_gap_eV": 3.731, "highest_filled_state_shares": {"O": 0.92, "Si": 0.0, "Hf": 0.05, "Zr": 0.01, "Gd": 0.02}, "lowest_empty_state_shares": {"O": 0.17, "Si": 0.0, "Hf": 0.75, "Zr": 0.01, "Gd": 0.06}, "threshold_shift_V": 0.186, "largest_force_left_eV_per_angstrom": 0.833, "dopants": {"Gd": {"effective_coordination_number": 5.92, "oxygen_bond_angstrom": 2.369, "share_of_its_oxygens_on_Si": 0.29, "share_of_its_oxygens_on_Hf": 0.71}, "Zr": {"effective_coordination_number": 5.45, "oxygen_bond_angstrom": 2.114, "share_of_its_oxygens_on_Si": 0.26, "share_of_its_oxygens_on_Hf": 0.74}}, "Si_O_Si_bridges": 43, "oxygens_on_one_Si": 10, "O_O_bonds": 0}, "structure_from_the_learned_potentials": {"cell_angstrom": [10.5, 10.5, 29.0], "elements": "O O O O Si O O Si Si Si O O Si O O O O Si Si O O O O O Si Si O Si O O O O O Si Si Si O Si Si Si Si O O O O O O Si O O O O O O O O O O Si Si Si O O Si O O Si O O O Si O O O O O Hf O O Hf O O O O Hf O O O O O O O Hf O Hf O Hf O O Hf O O Hf Hf Hf Hf O Hf Hf O O Hf O O Hf O O O O O O Hf Hf O Hf O O O O O Hf Hf Hf O O Hf O Hf O O Hf O O O O O Zr Zr O Zr O O O O O O O O O Zr Gd Zr O O O Gd Zr", "tags": "10110100000110001001000101100101011111111000110110010101111011101001000121111222212212211111221112221112111221121212212121112112121222221221122211111111111111111111111", "positions_angstrom": [[1.551, 6.028, 10.561], [8.428, 9.501, 7.344], [1.302, 2.498, 9.483], [2.775, 8.202, 11.548], [6.46, 1.243, 5.868], [8.216, 7.933, 12.249], [7.334, 5.438, 5.585], [0.918, 10.482, 6.382], [5.293, 10.36, 8.113], [8.407, 6.592, 6.043], [3.147, 2.494, 5.951], [8.994, 5.314, 12.702], [6.902, 8.077, 11.287], [2.041, 4.934, 5.921], [6.105, 4.55, 7.835], [6.341, 0.931, 7.46], [5.167, 10.49, 9.691], [0.314, 2.493, 8.195], [7.405, 8.448, 8.04], [1.761, 10.056, 10.048], [0.814, 1.424, 7.105], [8.409, 8.034, 5.213], [5.873, 8.886, 7.651], [4.578, 5.217, 10.036], [0.693, 5.272, 6.789], [5.236, 0.146, 11.305], [5.815, 1.597, 11.835], [3.574, 0.929, 5.996], [9.287, 2.164, 8.588], [5.537, 2.86, 9.644], [3.861, 0.274, 7.472], [3.713, 0.104, 11.832], [2.281, 0.068, 5.484], [0.562, 9.426, 9.161], [2.029, 6.818, 11.892], [9.099, 4.688, 11.19], [7.942, 3.39, 15.685], [0.406, 6.396, 9.492], [9.139, 1.143, 9.874], [6.841, 2.597, 16.494], [2.36, 9.763, 11.547], [7.872, 6.982, 7.535], [10.147, 10.115, 5.434], [5.003, 0.852, 5.198], [6.112, 9.4, 11.83], [0.138, 7.965, 9.635], [0.218, 3.897, 7.454], [6.675, 2.486, 10.743], [1.896, 2.401, 12.192], [9.927, 5.966, 6.018], [1.153, 6.205, 8.017], [5.891, 6.794, 11.571], [7.592, 0.254, 5.208], [1.276, 10.094, 12.677], [3.555, 4.084, 7.962], [7.596, 1.227, 10.23], [3.299, 5.859, 12.365], [6.027, 6.087, 17.634], [0.808, 2.585, 11.039], [6.264, 4.364, 6.203], [4.822, 5.55, 11.621], [9.693, 10.229, 9.421], [9.446, 5.716, 9.935], [4.898, 4.13, 8.875], [7.758, 3.721, 10.989], [6.743, 2.852, 5.753], [3.355, 4.049, 6.336], [0.014, 3.945, 11.224], [0.94, 9.397, 7.586], [4.732, 4.597, 5.648], [8.635, 9.6, 5.735], [7.334, 8.306, 9.701], [4.644, 9.538, 21.987], [5.935, 8.295, 15.337], [0.584, 5.608, 18.646], [6.2, 0.414, 19.683], [9.588, 3.272, 18.446], [7.413, 0.792, 23.746], [2.115, 9.536, 21.78], [0.873, 2.538, 23.369], [7.412, 7.794, 23.758], [0.747, 10.488, 15.757], [7.412, 4.287, 23.753], [4.969, 4.292, 23.795], [1.242, 1.976, 16.738], [4.969, 7.786, 23.798], [4.648, 2.54, 21.982], [8.484, 6.432, 17.887], [8.94, 0.628, 20.18], [8.549, 4.18, 19.989], [3.153, 5.925, 17.895], [4.726, 2.556, 18.982], [6.118, 2.539, 23.375], [9.891, 9.538, 21.99], [1.503, 5.469, 16.493], [3.143, 4.397, 20.116], [6.519, 2.564, 19.83], [4.97, 0.791, 23.798], [7.364, 6.047, 21.797], [6.116, 9.538, 23.378], [1.017, 8.033, 19.685], [6.232, 8.138, 19.66], [2.244, 9.436, 16.666], [0.867, 6.039, 23.371], [2.72, 2.489, 19.527], [4.664, 9.464, 19.688], [3.593, 9.993, 15.386], [3.529, 7.789, 22.266], [6.112, 6.04, 23.378], [2.003, 2.092, 14.926], [10.183, 2.913, 13.806], [8.776, 7.79, 22.28], [2.793, 4.899, 15.22], [7.362, 9.54, 21.793], [10.178, 7.478, 18.309], [4.646, 6.041, 21.978], [10.225, 4.292, 23.8], [0.138, 3.842, 16.741], [2.166, 7.792, 23.744], [5.929, 4.567, 19.692], [9.892, 6.042, 21.985], [2.232, 6.303, 19.663], [7.821, 9.571, 19.418], [3.335, 0.616, 20.201], [3.532, 4.29, 22.263], [1.251, 7.646, 16.88], [0.777, 7.092, 12.873], [2.119, 2.541, 21.78], [8.732, 7.767, 20.079], [2.166, 4.286, 23.738], [9.264, 4.367, 14.63], [3.534, 0.789, 22.264], [8.78, 4.291, 22.278], [10.226, 0.79, 23.798], [9.895, 2.542, 21.986], [0.871, 9.536, 23.37], [7.486, 2.645, 18.074], [8.783, 0.79, 22.275], [2.166, 0.787, 23.734], [2.649, 3.228, 17.623], [7.301, 7.194, 16.272], [2.116, 6.045, 21.785], [10.223, 7.787, 23.802], [7.368, 2.545, 21.791], [3.575, 7.803, 20.184], [10.086, 1.482, 11.185], [4.632, 4.497, 17.964], [7.134, 6.224, 19.472], [9.732, 9.474, 18.247], [9.409, 7.252, 13.68], [1.902, 0.429, 18.015], [8.997, 8.319, 15.552], [9.713, 1.555, 17.218], [6.743, 1.02, 16.066], [7.285, 9.318, 17.411], [5.124, 4.245, 12.503], [7.916, 6.094, 14.8], [0.656, 2.395, 19.284], [5.431, 3.376, 16.478], [0.535, 1.092, 13.769], [0.627, 10.276, 19.845], [5.409, 9.893, 16.208], [0.015, 5.862, 15.132], [9.192, 0.395, 14.341], [4.159, 9.347, 17.784], [3.244, 3.658, 13.558], [9.008, 10.352, 16.165]]}, "structure_after_r2SCAN": {"cell_angstrom": [10.5, 10.5, 29.0], "elements": "O O O O Si O O Si Si Si O O Si O O O O Si Si O O O O O Si Si O Si O O O O O Si Si Si O Si Si Si Si O O O O O O Si O O O O O O O O O O Si Si Si O O Si O O Si O O O Si O O O O O Hf O O Hf O O O O Hf O O O O O O O Hf O Hf O Hf O O Hf O O Hf Hf Hf Hf O Hf Hf O O Hf O O Hf O O O O O O Hf Hf O Hf O O O O O Hf Hf Hf O O Hf O Hf O O Hf O O O O O Zr Zr O Zr O O O O O O O O O Zr Gd Zr O O O Gd Zr", "tags": "10110100000110001001000101100101011111111000110110010101111011101001000121111222212212211111221112221112111221121212212121112112121222221221122211111111111111111111111", "positions_angstrom": [[1.586, 5.954, 10.536], [8.428, 9.501, 7.344], [1.355, 2.468, 9.427], [2.924, 8.157, 11.295], [6.46, 1.243, 5.868], [8.314, 7.924, 12.148], [7.334, 5.438, 5.585], [0.918, 10.482, 6.382], [5.293, 10.36, 8.113], [8.407, 6.592, 6.043], [3.147, 2.494, 5.951], [9.168, 5.305, 12.604], [6.962, 8.078, 11.261], [2.041, 4.934, 5.921], [6.105, 4.55, 7.835], [6.341, 0.931, 7.46], [5.227, 10.516, 9.685], [0.314, 2.493, 8.195], [7.405, 8.448, 8.04], [1.834, 10.112, 9.976], [0.814, 1.424, 7.105], [8.409, 8.034, 5.213], [5.873, 8.886, 7.651], [4.61, 5.275, 9.981], [0.693, 5.272, 6.789], [5.318, 0.152, 11.284], [5.852, 1.604, 11.863], [3.574, 0.929, 5.996], [9.287, 2.164, 8.588], [5.506, 2.865, 9.674], [3.861, 0.274, 7.472], [3.788, 0.094, 11.78], [2.281, 0.068, 5.484], [0.6, 9.46, 9.16], [2.177, 6.802, 11.793], [9.115, 4.724, 11.08], [7.574, 3.461, 15.023], [0.45, 6.428, 9.488], [9.147, 1.152, 9.886], [6.527, 2.633, 15.855], [2.49, 9.712, 11.426], [7.872, 6.982, 7.535], [10.147, 10.115, 5.434], [5.003, 0.852, 5.198], [6.198, 9.415, 11.805], [0.258, 8.0, 9.7], [0.218, 3.897, 7.454], [6.669, 2.546, 10.762], [1.928, 2.484, 12.135], [9.927, 5.966, 6.018], [1.153, 6.205, 8.017], [5.98, 6.788, 11.54], [7.592, 0.254, 5.208], [1.399, 9.951, 12.564], [3.555, 4.084, 7.962], [7.616, 1.289, 10.263], [3.421, 5.867, 12.322], [5.832, 6.23, 16.954], [0.878, 2.616, 10.959], [6.264, 4.364, 6.203], [4.908, 5.549, 11.569], [9.713, 10.236, 9.458], [9.462, 5.794, 9.874], [4.898, 4.13, 8.875], [7.76, 3.792, 10.919], [6.743, 2.852, 5.753], [3.355, 4.049, 6.336], [-0.004, 3.916, 11.045], [0.94, 9.397, 7.586], [4.732, 4.597, 5.648], [8.635, 9.6, 5.735], [7.364, 8.333, 9.684], [4.322, 9.909, 21.405], [5.842, 8.327, 14.756], [0.438, 6.011, 18.04], [5.883, 0.737, 19.087], [9.141, 3.076, 18.128], [7.091, 1.162, 23.165], [1.794, 9.907, 21.199], [0.551, 2.909, 22.787], [7.091, 8.165, 23.177], [0.457, 10.605, 15.281], [7.091, 4.658, 23.171], [4.648, 4.663, 23.214], [0.838, 2.177, 16.191], [4.648, 8.157, 23.216], [4.327, 2.911, 21.4], [8.248, 6.771, 17.515], [8.581, 1.112, 19.528], [8.191, 4.351, 19.433], [3.028, 6.207, 17.486], [4.365, 2.954, 18.299], [5.796, 2.91, 22.794], [9.57, 9.908, 21.408], [1.421, 5.521, 16.256], [2.748, 4.722, 19.634], [6.126, 2.944, 19.25], [4.649, 1.162, 23.216], [7.042, 6.418, 21.216], [5.795, 9.909, 22.797], [0.735, 8.358, 18.995], [5.892, 8.457, 19.06], [2.103, 9.698, 16.059], [0.546, 6.41, 22.79], [2.411, 2.864, 18.977], [4.368, 9.851, 19.102], [3.462, 9.863, 14.684], [3.208, 8.159, 21.685], [5.791, 6.41, 22.797], [2.135, 1.944, 14.72], [10.328, 2.848, 14.21], [8.455, 8.161, 21.698], [3.041, 5.006, 15.199], [7.041, 9.911, 21.212], [10.006, 7.804, 17.504], [4.325, 6.411, 21.397], [9.904, 4.663, 23.218], [-0.41, 4.019, 16.544], [1.844, 8.163, 23.163], [5.625, 4.907, 19.119], [9.571, 6.413, 21.404], [1.982, 6.679, 19.143], [7.52, 9.865, 18.846], [3.052, 0.986, 19.63], [3.211, 4.661, 21.682], [1.208, 7.915, 16.288], [0.951, 7.176, 12.771], [1.798, 2.912, 21.199], [8.344, 8.155, 19.625], [1.845, 4.656, 23.156], [9.18, 4.409, 14.555], [3.213, 1.16, 21.682], [8.459, 4.662, 21.697], [9.904, 1.161, 23.216], [9.574, 2.913, 21.404], [0.55, 9.907, 22.789], [7.03, 2.829, 17.457], [8.462, 1.161, 21.694], [1.844, 1.157, 23.153], [2.112, 3.6, 17.109], [7.152, 7.32, 15.818], [1.795, 6.416, 21.203], [9.902, 8.158, 23.221], [7.047, 2.915, 21.21], [3.254, 8.214, 19.631], [10.147, 1.497, 11.188], [4.394, 4.759, 17.077], [6.818, 6.562, 18.982], [9.385, 9.724, 17.772], [9.575, 7.296, 13.522], [1.648, 0.689, 17.408], [9.081, 8.343, 15.4], [9.315, 1.612, 16.655], [6.588, 1.059, 15.42], [7.019, 9.442, 16.832], [5.245, 4.186, 12.342], [7.968, 6.184, 14.537], [0.407, 2.465, 18.773], [5.061, 3.287, 15.672], [0.471, 1.041, 13.351], [0.402, 10.554, 19.272], [5.241, 9.943, 15.55], [0.053, 5.901, 14.858], [9.082, 0.317, 13.693], [3.946, 9.685, 17.187], [3.505, 3.501, 13.604], [8.744, 10.47, 15.568]]}, "run_times": ["melt and quench of 2 cells with the learned potential PET-MAD, 64 runs (167 atoms): 2,199 to 8,080 s each on 4 vCPUs (AMD EPYC, Intel Xeon).", "r²SCAN relaxation in VASP, 128 runs (167 atoms): 835 to 5,429 s each on 16 vCPUs (AMD EPYC, Intel Xeon).", "HSE06 single point in VASP, 4 runs (167 atoms): 1,705 to 3,071 s each on 16 vCPUs (AMD EPYC, Intel Xeon)."]}